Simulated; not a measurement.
{"formula": "CuNi5S8", "space_group": "F-43m", "property": "relaxed structure and formation energy", "method": {"name": "r²SCAN", "program": "dft", "known_error": "On magnetic metals in our tests, it missed measured formation enthalpies by 0.08 eV per atom and volumes by 2% on average. Its competing phases and elements may have used any of our builds. Put on one zero, their energies agreed within 0.13 meV per atom in nine of ten, but about one magnetic run in fifty ended in another state."}, "notes": ["A learned potential took the relaxation's first steps, and DFT finished it. No distortion of lower symmetry was looked for, except any that an order of spins or orbitals brings, so the crystal may be unstable against one.", "The hull is built from a list of measured and predicted phases of these elements, in the same method. Most of those were relaxed by a learned potential and then loosely by DFT, which in a few left the potential's cell as it was.", "In our tests the cohesive energies of 22 transition metals missed by 0.4 eV per atom on average, and a compound carries its elements' errors in proportion.", "The states at the Fermi level are averaged over about 0.1 eV.", "A label such as Ni1 counts that element's sites, in the structure's order.", "The formation energy is relative to fcc Cu, ferromagnetic fcc Ni and orthorhombic S₈.", "Our list of phases has no other structure of this formula, so none was compared.", "Without a U, r²SCAN can turn an insulating sulfide or selenide with moments into a metal, as r²SCAN did GaV₄S₈ in our tests, though most such metals had no gap in HSE06 either.", "r²SCAN can give a metal moments that are too large, or that the real one lacks, and can choose the wrong order."], "values": {"formation_energy_eV_per_atom": -0.454, "energy_above_hull_meV_per_atom": 4, "cohesive_energy_eV_per_atom": 4.08, "band_gap_eV": 0.0, "states_at_fermi_level_per_eV_per_atom": 0.48, "unenhanced_sommerfeld_coefficient_mJ_per_K2_per_mol_of_atoms": 1.13, "density_g_per_cm3": 4.77, "volume_Å3_per_atom": 15.25, "magnetic_order": "ferrimagnetic", "kind_of_order_is_decided_in_this_method": true, "net_moment_μB_per_formula_unit": 1.11, "dimensions_of_bonding": 3, "is_polar": false, "nearest_neighbours_Å": {"Ni–S": 2.2, "Cu–S": 2.23}, "neighbours": {"Cu": "4 S at 2.23 Å [CuS₄ tetrahedron]", "Ni1": "4 S at 2.20 Å [NiS₄ tetrahedron]", "Ni2": "6 S (3 at 2.28 and 3 at 2.29 Å) [NiS₆ octahedron, angles 85 to 95°]", "S1": "4 Ni (1 at 2.20 and 3 at 2.29 Å)", "S2": "1 Cu at 2.23 Å and 3 Ni at 2.28 Å"}, "shortest_distances_of_other_pairs_Å": {"Ni–Ni": 3.35, "Cu–Ni": 3.93}, "lowest_mixture_of_other_formulas": [{"formula": "Ni3S4", "space_group": "Fd-3m", "share_of_atoms": 0.5, "formation_energy_eV_per_atom": -0.484, "structure_is_from": "the Materials Project"}, {"formula": "CuNi2S4", "space_group": "Fd-3m", "share_of_atoms": 0.5, "formation_energy_eV_per_atom": -0.431, "structure_is_by_analogy": true}], "energy_above_that_mixture_meV_per_atom": 4}, "structure": {"cell": {"a": 9.487}, "sites": [["Cu", "4a", 0, 0, 0], ["Ni", "4c", 0.25, 0.25, 0.25], ["Ni", "16e", 0.6249, 0.6249, 0.6249], ["S", "16e", 0.3836, 0.3836, 0.3836], ["S", "16e", 0.8644, 0.8644, 0.8644]], "relaxed_in": "r²SCAN", "before_relaxation": {"source": "a calculated one from the Alexandria database", "space_group": "F-43m", "cell": {"a": 9.519}, "sites": [["Cu", "4a", 0, 0, 0], ["Ni", "4c", 0.25, 0.25, 0.25], ["Ni", "16e", 0.6246, 0.6246, 0.6246], ["S", "16e", 0.3841, 0.3841, 0.3841], ["S", "16e", 0.8636, 0.8636, 0.8636]]}}, "notes_on_the_results": {"notes": ["Through its 4 S, Cu shares corners with 12 Ni. Through its 4 S, Ni1 shares corners with 12 Ni (Ni–S–Ni 122°). Through its 6 S, Ni2 shares edges with 6 Ni, and corners with 3 Cu and 3 Ni (Ni–S–Ni 122°).", "The relaxed crystal is itself among the listed phases, one from Alexandria."]}, "run_times": {"relaxation_and_ground_state": ["The learned potential PET-OMat, first guess at the structure, which DFT may not use (14 atoms): 7 s on 4 vCPUs (AMD EPYC).", "r²SCAN single point (14 atoms, 4×4×4 k-mesh, spin-polarised): 36 s on 4 vCPUs (AMD EPYC).", "r²SCAN single point, 3 runs (28 atoms, 108 k-points, spin-polarised, light settings): 1.9 to 6.8 min each on 16 vCPUs (AMD EPYC), summing to 12 min.", "r²SCAN relaxation (14 atoms, 6×6×6 k-mesh, spin-polarised, 5 steps): 15 s on 16 vCPUs (AMD EPYC).", "r²SCAN single point, 6 runs (14 atoms): from 9 s (6×6×6 k-mesh, light settings) to 39 s (6×6×6 k-mesh, spin-polarised, light settings) on 4 vCPUs (AMD EPYC), summing to 2.5 min.", "r²SCAN single point, 3 runs (spin-polarised, light settings): from 20 s (14 atoms, 6×6×6 k-mesh) to 39 s (28 atoms, 108 k-points) on 16 vCPUs (AMD EPYC), summing to 85 s.", "r²SCAN single point with band energies, 3 runs (14 atoms, 432 k-points, spin-polarised): from 15 s (bands at 14 k-points) to 18 s (bands at 25 k-points) on 16 vCPUs (AMD EPYC), summing to 50 s.", "Together these used 4.0 vCPU-hours."]}}